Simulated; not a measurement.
{"formula": "Pd2AuBi", "space_group": "Fm-3m", "property": "surface energy and work function", "of": {"face": "(1 1 1)", "terminations": ["Bi, with Pd at 0.96 Å beneath it as cut", "Pd, with Au at 0.96 Å beneath it as cut"]}, "method": {"name": "r²SCAN on a slab", "program": "dft", "known_error": "In our r²SCAN tests, work functions were 0.2 eV too low on average and up to 0.7 (37 faces of 16 crystals), and five elements' mean surface energies within 21% of measurement; compounds' are untested."}, "notes": ["The surface stress is rough: in our test on one face of a metal, it went from 0.8 to 1.9 N/m with the mesh and the thickness.", "The cut breaks 21.0 Pd–Bi (2.87 Å), 15.8 Au–Bi (3.32 Å), 15.8 Pd–Pd (3.32 Å) and 10.5 Pd–Au (2.87 Å) bonds per nm², for the two new faces together.", "The slab's two sides differ, so its energy and stress are their means, and any pair of numbers is in the order of the terminations.", "The slab is bare and stoichiometric. A learned potential (PET-OMat) chose its cut and starting positions, from which r²SCAN relaxed it, with its middle held. A reconstruction may have been missed, and no other thickness was tried.", "The values leave out spin–orbit coupling."], "values": {"mean_surface_energy_J_per_m2": 0.9, "work_function_eV": [4.11, 4.68], "mean_tensile_surface_stress_averaged_over_directions_N_per_m": 2.3, "outer_atoms_move_out_from_slab_middle_A": [{"Bi": -0.12}, {"Pd": -0.33}]}, "structure": {"cell": {"a": 6.631}, "sites": [["Pd", "8c", 0.25, 0.25, 0.25], ["Au", "4a", 0, 0, 0], ["Bi", "4b", 0.5, 0.5, 0.5]], "relaxed_in": "r²SCAN", "starting_structure": "a calculated one from the Materials Project", "slab": {"atoms": 16, "thickness_A": 15.3, "surface_cell": {"a": 4.69, "b": 4.69, "gamma": 120.0}}}, "ground_state": {"method": "r²SCAN", "program": "dft", "energy_above_hull_meV_per_atom": 25, "magnetic_order": "none"}, "notes_on_the_results": {"notes": ["Another cut of this face gives 0.94 J/m²."]}, "run_times": {"this_property": ["The learned potential PET-OMat, first guess at the structure, which DFT may not use (4 atoms): 11 s on 4 vCPUs (AMD EPYC).", "The learned potential PET-OMat, screening and relaxations of candidate slabs, 3 runs (at most 112 atoms): from 22 s (1 face) to 71 s (8 faces) on 16 vCPUs (Intel Xeon), summing to 2.0 min.", "r²SCAN relaxation in a fixed cell, 6 runs (cell with vacuum): from 13 s (16 atoms, 64 k-points, 4 steps) to 69 s (40 atoms, 36 k-points, 5 steps) on 16 vCPUs, summing to 4.0 min.", "r²SCAN single point, 7 runs: from 11 s (16 atoms, 144 k-points, cell with vacuum) to 2.4 min (40 atoms, 81 k-points, cell with vacuum) on 16 vCPUs, summing to 8.2 min.", "r²SCAN single point, 4 runs: from 24 s (4 atoms, 2,448 k-points) to 60 s (8 atoms, 1,620 k-points) on 4 vCPUs (AMD EPYC), summing to 2.9 min.", "Together these used 4.0 vCPU-hours.", "These runs were for 6 cuts of its faces together."]}}